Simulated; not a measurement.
{"formula": "TbRu2Ge2", "space_group": "I4/mmm", "property": "surface energy and work function", "of": {"face": "(0 0 1)", "termination": "half a plane of Tb, with Ge at 1.29 Å beneath it as cut"}, "method": {"name": "r²SCAN on a slab", "program": "our DFT code", "known_error": "In our r²SCAN tests, work functions were 0.2 eV too low on average and up to 0.7 (37 faces of 16 crystals), and five elements' mean surface energies within 21% of measurement; compounds' are untested."}, "notes": ["The surface stress is rough: in our test on one face of a metal, it went from 0.8 to 1.9 N/m with the mesh and the thickness.", "The cut leaves half of one plane on each side, and a face that ends in a whole plane can have very different values.", "The cut breaks 22.2 Tb–Ge (3.26 Å), 22.2 Tb–Ru (3.24 Å) and 5.6 Ge–Ge (2.57 Å) bonds per nm², for the two new faces together.", "The slab is bare and stoichiometric. A learned potential (PET-OMat) chose its cut and starting positions, from which r²SCAN relaxed it. A reconstruction may have been missed, and no other thickness was tried.", "The remaining notes are on the crystal's structure and ground state.", "Tb is calculated as trivalent, with its 4f electrons held in the core, so their moment and levels are left out. Its PAW file is pslibrary's, regenerated with an added f projector that was set by agreement with VASP."], "structure": {"cell": {"a": 4.24, "c": 9.809}, "sites": [["Tb", "2a", 0, 0, 0], ["Ru", "4d", 0, 0.5, 0.25], ["Ge", "4e", 0, 0, 0.369]], "relaxed_in": "r²SCAN", "starting_structure": "a measured one from the Crystallography Open Database", "slab": {"atoms": 30, "thickness_A": 14.7, "surface_cell": {"a": 6.0, "b": 6.0, "gamma": 90.0}}}, "values": {"surface_energy_J_per_m2": 1.27, "work_function_eV": 2.67, "tensile_surface_stress_averaged_over_directions_N_per_m": 0.3, "outer_atoms_move_out_from_slab_middle_A": {"Tb": -0.57}}, "ground_state": {"method": "r²SCAN", "program": "our DFT code", "energy_above_hull_meV_per_atom": 0, "magnetic_order_without_4f_moments": "none"}, "notes_on_the_results": {"notes": ["Another cut of this face gives 1.36 J/m², as the mean of its two sides."]}, "run_times": {"this_property": ["The learned potential PET-OMat, first guess at the structure, which DFT may not use (5 atoms): 8 s on 4 vCPUs (Intel Xeon).", "The learned potential PET-OMat, screening and relaxations of candidate slabs, 3 runs (at most 112 atoms): from 31 s (1 face) to 2.1 min (12 faces) on 16 vCPUs, summing to 3.4 min.", "Our DFT code, r²SCAN relaxation in a fixed cell, 5 runs (cell with vacuum): from 20 s (20 atoms, 81 k-points, 5 steps) to 87 s (30 atoms, 45 k-points, 5 steps) on 16 vCPUs, summing to 4.0 min.", "Our DFT code, r²SCAN single point, 4 runs: from 70 s to 1.9 min (both of those: 5 atoms, 2,366 k-points) on 4 vCPUs (Intel Xeon), summing to 5.8 min.", "Our DFT code, r²SCAN single point, 6 runs: from 19 s (10 atoms, 1,326 k-points) to 2.2 min (40 atoms, 78 k-points, cell with vacuum) on 16 vCPUs, summing to 5.3 min.", "Together these used 3.8 vCPU-hours.", "These runs were for 5 cuts of its faces together."]}}